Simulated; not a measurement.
{"material": "amorphous SiO₂/largely crystalline HfO₂ with an oxide layer of 50% Ce and 50% Ti", "family": "dipole layers between amorphous silica and largely crystalline hafnia", "design": {"dopant": "Ti", "codopant": "Ce", "share": 50}, "added_cations_1e14_per_cm2": {"Ce": 3.63, "Ti": 3.63}, "method": "Learned potentials made this structure. NEP89 quenched the two films, and PET-MAD relaxed them, and then, with every mass set to 25 u, melted the middle of the stack at 5000 K, held it at 3200 K for 4.5 ps, cooled it to 1400 K in 9 ps and then to 100 K, and relaxed it. r²SCAN at 500 eV (PAW, Γ point, dipole correction) then relaxed it for up to 12 steps, towards 0.12 eV/Å. Atoms tagged 0 stayed where the potentials put them, and those tagged 2 moved as one body. The undoped stacks' and crystalline oxides' values were calculated beforehand in the DFT code, with the same PAW files. A threshold shift is the vacuum step of a blank, which is the same stack with a layer of HfO₂, less this stack's.", "check_against_measurements": "This method missed its check: for six elements, differences between mean shifts were 0.32 V off, where 0.25 was allowed and predicting no change gives 0.44. That supports a large change's direction, and not its size. The other quantities are unchecked. No measured shift was compared for Ce. Measured with Ti alone, in other stacks: about +0.25 V for 1 nm of its oxide (Maeng et al., Applied Physics Letters 96, 082905, 2010).", "limits": "There is no silicon channel, gate metal or fixed charge, and the layer was put at the interface by hand. The potentials have no explicit long-range electrostatics. PET-MAD's energies favour large dipoles more than r²SCAN's do, so it probably exaggerates differences between layers. The slab's free faces can set its gap. The melt's height is fixed by an assumed volume for each oxide, which the added thickness mostly repeats.", "note": "This is one small glass. Its step scatters from glass to glass by 0.6 to 1.2 V, depending on the layer, so only the mean of many is a prediction. A state's shares are as the DFT code divides it among the atoms, and another division would give other shares.", "zero_of_the_shifts": "The blank only adds HfO₂ to HfO₂, which should shift nothing, yet its vacuum step lies 0.26 ± 0.05 V from that of the stack with no layer, for an unknown cause. So the zero of these shifts is unsure by about that much, and those from the blank were mostly more negative than the measured ones.", "threshold_shift_of_all_cells_V": {"mean": -0.348, "standard_error": 0.055, "cells": 124, "mean_from_the_stack_with_no_layer": -0.085}, "r2SCAN": {"vacuum_step_hafnia_less_silica_eV": -1.903, "slab_gap_eV": 1.429, "highest_filled_state_shares": {"O": 0.93, "Si": 0.01, "Hf": 0.01, "Ti": 0.01, "Ce": 0.04}, "lowest_empty_state_shares": {"O": 0.04, "Si": 0.0, "Hf": 0.0, "Ti": 0.0, "Ce": 0.95}, "threshold_shift_V": 0.613, "largest_force_left_eV_per_angstrom": 0.117, "dopants": {"Ce": {"effective_coordination_number": 5.8, "oxygen_bond_angstrom": 2.275, "share_of_its_oxygens_on_Si": 0.36, "share_of_its_oxygens_on_Hf": 0.64}, "Ti": {"effective_coordination_number": 4.47, "oxygen_bond_angstrom": 1.877, "share_of_its_oxygens_on_Si": 0.4, "share_of_its_oxygens_on_Hf": 0.33}}, "Si_O_Si_bridges": 41, "oxygens_on_one_Si": 14, "O_O_bonds": 0}, "structure_from_the_learned_potentials": {"cell_angstrom": [10.5, 10.5, 29.0], "elements": "O Si O Si O O O Si Si Si Si O O O O O O O Si O O O O O O O O Si Si O O O Si Si Si Si O O O O O Si O Si Si O O Si O O O Si Si Si O O Si O O O O O O O O O O Si Si O O Si O O O Hf Hf O O O O Hf Hf O O Hf O O O Hf Hf O Hf O O O O O O Hf Hf Hf O Hf Hf O O O O O O O O O Hf Hf Hf O O O O Hf Hf O O O Hf O O Hf O Hf Hf O Hf O O O O Hf O O O O O O Ti Ce Ti O O O Ti O Ti O Ce O O Ce O O O O Ce O O O", "tags": "000111001000100001110011001000101100001100001110000111111100111110111110122111221122221221111121112222111211111111122221222222111121212122122222111111111111111111111111", "positions_angstrom": [[5.39, 8.342, 5.693], [2.246, 3.444, 5.777], [2.34, 6.485, 7.761], [3.621, 9.167, 10.708], [9.066, 5.52, 10.335], [4.853, 8.822, 14.812], [1.194, 2.421, 5.059], [0.856, 8.887, 6.275], [7.83, 4.598, 9.95], [4.861, 2.137, 6.391], [2.404, 6.354, 6.132], [0.125, 1.775, 7.384], [9.657, 9.374, 10.429], [1.341, 10.381, 5.838], [5.27, 7.155, 8.009], [6.27, 3.005, 6.403], [5.158, 4.375, 8.252], [3.456, 3.054, 10.115], [2.613, 1.708, 10.55], [5.39, 6.849, 12.88], [3.773, 2.955, 5.484], [7.704, 4.504, 8.287], [5.919, 5.599, 18.353], [2.62, 4.157, 13.575], [3.962, 6.274, 5.763], [1.108, 8.76, 7.873], [2.527, 8.266, 9.906], [6.443, 4.4, 7.256], [5.823, 9.786, 6.307], [7.312, 9.922, 5.718], [7.597, 0.421, 10.077], [1.628, 7.661, 5.537], [6.1, 5.408, 12.43], [7.2, 1.868, 10.629], [0.986, 2.712, 8.364], [5.941, 8.342, 8.864], [6.418, 5.698, 6.264], [5.719, 9.681, 7.935], [3.447, 0.303, 10.564], [0.794, 2.206, 18.268], [4.353, 1.982, 7.943], [0.433, 1.247, 5.881], [5.031, 0.62, 5.833], [8.786, 10.09, 6.27], [10.211, 9.5, 12.003], [5.071, 8.636, 10.19], [3.81, 8.992, 12.357], [1.553, 7.498, 8.774], [9.752, 8.802, 6.008], [9.444, 0.815, 5.419], [1.853, 4.984, 5.442], [4.112, 3.516, 13.527], [0.103, 5.084, 10.163], [4.319, 7.928, 13.508], [9.239, 0.064, 12.8], [1.98, 2.106, 11.987], [5.38, 9.009, 16.396], [5.886, 2.417, 9.928], [0.121, 3.906, 9.012], [8.699, 10.322, 7.886], [7.525, 8.358, 9.228], [6.641, 5.295, 10.87], [7.18, 5.003, 13.573], [0.662, 6.516, 9.639], [1.454, 1.625, 9.452], [2.088, 3.343, 7.376], [0.744, 4.525, 11.521], [8.44, 9.728, 9.397], [4.693, 3.046, 9.088], [8.248, 3.076, 10.374], [7.038, 1.75, 12.219], [5.295, 6.881, 6.407], [3.544, 7.587, 19.83], [7.727, 0.458, 23.937], [7.398, 9.208, 22.123], [4.588, 5.681, 19.825], [7.161, 0.598, 18.51], [0.827, 7.391, 20.272], [10.167, 0.463, 23.886], [4.87, 9.214, 21.927], [1.94, 7.188, 16.466], [9.782, 5.736, 19.82], [1.036, 3.958, 22.412], [2.476, 3.956, 23.938], [4.917, 7.462, 23.885], [8.872, 5.708, 23.512], [6.008, 3.892, 20.236], [7.726, 3.958, 23.941], [2.149, 2.208, 22.124], [9.926, 2.151, 19.736], [7.154, 7.22, 18.421], [9.496, 3.086, 13.227], [0.76, 7.794, 14.552], [3.446, 3.95, 20.121], [2.476, 0.457, 23.938], [2.948, 7.207, 14.002], [8.433, 2.223, 18.252], [0.739, 0.501, 20.341], [7.399, 2.209, 22.125], [3.621, 5.707, 23.513], [3.622, 9.206, 23.512], [6.286, 3.959, 22.413], [0.738, 3.976, 20.233], [7.288, 3.947, 18.526], [10.223, 9.233, 19.855], [2.148, 9.208, 22.124], [3.387, 2.495, 18.051], [6.03, 7.308, 20.26], [1.638, 4.308, 16.565], [8.753, 3.958, 20.022], [6.813, 3.916, 16.444], [6.059, 0.632, 20.256], [6.174, 10.494, 16.593], [0.6, 5.766, 18.294], [4.566, 2.248, 19.803], [1.035, 0.458, 22.413], [8.872, 2.208, 23.514], [10.167, 3.963, 23.882], [10.121, 2.215, 21.928], [8.866, 7.66, 19.586], [7.727, 7.458, 23.938], [1.036, 7.458, 22.41], [8.872, 9.208, 23.513], [2.476, 7.456, 23.936], [10.12, 9.217, 21.926], [10.12, 5.717, 21.927], [4.816, 9.187, 19.745], [1.076, 9.175, 18.317], [8.868, 0.185, 19.525], [1.992, 3.928, 18.576], [2.149, 5.706, 22.124], [2.031, 7.344, 18.468], [6.286, 7.458, 22.412], [5.896, 2.222, 18.221], [6.285, 0.457, 22.412], [1.387, 9.626, 15.073], [7.399, 5.707, 22.126], [10.167, 7.463, 23.883], [3.234, 5.629, 18.208], [3.621, 2.207, 23.514], [4.871, 2.214, 21.93], [4.916, 3.962, 23.885], [4.917, 0.459, 23.884], [4.87, 5.716, 21.928], [7.485, 2.075, 14.82], [4.643, 4.026, 15.021], [0.962, 3.375, 13.016], [2.276, 0.529, 17.722], [7.838, 3.949, 14.968], [9.334, 4.34, 15.838], [3.491, 0.839, 15.974], [4.179, 9.01, 17.572], [10.474, 5.638, 16.318], [6.608, 9.187, 18.792], [8.474, 1.618, 13.307], [10.235, 8.131, 12.882], [5.275, 2.035, 15.917], [8.468, 5.633, 18.16], [6.418, 7.8, 16.642], [2.34, 0.469, 13.768], [9.867, 7.293, 15.948], [1.218, 10.068, 12.082], [4.943, 4.264, 12.385], [4.302, 1.924, 13.671], [2.98, 5.515, 15.564], [3.614, 0.358, 19.565], [1.118, 2.053, 14.325], [0.839, 5.709, 14.639]]}, "structure_after_r2SCAN": {"cell_angstrom": [10.5, 10.5, 29.0], "elements": "O Si O Si O O O Si Si Si Si O O O O O O O Si O O O O O O O O Si Si O O O Si Si Si Si O O O O O Si O Si Si O O Si O O O Si Si Si O O Si O O O O O O O O O O Si Si O O Si O O O Hf Hf O O O O Hf Hf O O Hf O O O Hf Hf O Hf O O O O O O Hf Hf Hf O Hf Hf O O O O O O O O O Hf Hf Hf O O O O Hf Hf O O O Hf O O Hf O Hf Hf O Hf O O O O Hf O O O O O O Ti Ce Ti O O O Ti O Ti O Ce O O Ce O O O O Ce O O O", "tags": "000111001000100001110011001000101100001100001110000111111100111110111110122111221122221221111121112222111211111111122221222222111121212122122222111111111111111111111111", "positions_angstrom": [[5.39, 8.342, 5.693], [2.246, 3.444, 5.777], [2.34, 6.485, 7.761], [3.622, 9.133, 10.683], [9.069, 5.492, 10.332], [4.782, 8.446, 14.653], [1.194, 2.421, 5.059], [0.856, 8.887, 6.275], [7.868, 4.534, 9.925], [4.861, 2.137, 6.391], [2.404, 6.354, 6.132], [0.125, 1.775, 7.384], [9.677, 9.226, 10.304], [1.341, 10.381, 5.838], [5.27, 7.155, 8.009], [6.27, 3.005, 6.403], [5.158, 4.375, 8.252], [3.482, 3.018, 10.144], [2.601, 1.686, 10.552], [5.284, 6.558, 12.763], [3.773, 2.955, 5.484], [7.704, 4.504, 8.287], [5.728, 5.048, 18.099], [2.727, 3.933, 13.425], [3.962, 6.274, 5.763], [1.108, 8.76, 7.873], [2.557, 8.252, 9.855], [6.443, 4.4, 7.256], [5.823, 9.786, 6.307], [7.312, 9.922, 5.718], [7.621, 0.341, 10.063], [1.628, 7.661, 5.537], [6.104, 5.177, 12.369], [7.223, 1.805, 10.555], [0.986, 2.712, 8.364], [5.941, 8.342, 8.864], [6.418, 5.698, 6.264], [5.719, 9.681, 7.935], [3.436, 0.27, 10.629], [0.644, 1.638, 17.975], [4.353, 1.982, 7.943], [0.433, 1.247, 5.881], [5.031, 0.62, 5.833], [8.786, 10.09, 6.27], [10.207, 9.254, 11.862], [5.098, 8.654, 10.2], [3.726, 8.788, 12.302], [1.553, 7.498, 8.774], [9.752, 8.802, 6.008], [9.444, 0.815, 5.419], [1.853, 4.984, 5.442], [4.159, 3.192, 13.361], [0.108, 5.069, 10.169], [4.205, 7.632, 13.355], [9.244, -0.23, 12.722], [1.885, 2.029, 11.957], [5.302, 8.544, 16.208], [5.918, 2.374, 9.866], [0.121, 3.906, 9.012], [8.699, 10.322, 7.886], [7.524, 8.298, 9.184], [6.658, 5.177, 10.833], [7.158, 4.804, 13.55], [0.71, 6.497, 9.684], [1.486, 1.604, 9.415], [2.088, 3.343, 7.376], [0.683, 4.449, 11.54], [8.44, 9.659, 9.346], [4.701, 3.037, 9.086], [8.288, 3.005, 10.334], [7.036, 1.627, 12.14], [5.295, 6.881, 6.407], [3.374, 7.054, 19.57], [7.535, -0.106, 23.679], [7.207, 8.644, 21.865], [4.415, 5.123, 19.574], [7.006, 0.05, 18.284], [0.655, 6.82, 20.018], [9.976, -0.101, 23.628], [4.678, 8.65, 21.669], [1.767, 6.659, 16.229], [9.619, 5.162, 19.562], [0.845, 3.394, 22.154], [2.284, 3.393, 23.68], [4.725, 6.899, 23.627], [8.681, 5.144, 23.254], [5.817, 3.341, 19.994], [7.535, 3.394, 23.683], [1.958, 1.644, 21.866], [9.784, 1.593, 19.468], [6.975, 6.674, 18.218], [9.354, 2.893, 13.257], [0.78, 7.447, 14.325], [3.258, 3.391, 19.836], [2.285, -0.107, 23.68], [2.844, 6.88, 13.832], [8.271, 1.675, 18.026], [0.565, -0.045, 20.092], [7.207, 1.646, 21.867], [3.43, 5.144, 23.255], [3.43, 8.643, 23.254], [6.095, 3.396, 22.155], [0.572, 3.417, 19.946], [7.13, 3.396, 18.324], [10.068, 8.691, 19.6], [1.957, 8.644, 21.866], [3.218, 1.933, 17.78], [5.848, 6.746, 20.015], [1.629, 3.835, 16.261], [8.594, 3.384, 19.805], [6.747, 3.405, 16.248], [5.869, 0.086, 20.007], [6.137, 9.993, 16.386], [0.441, 5.204, 18.016], [4.377, 1.687, 19.543], [0.844, -0.106, 22.155], [8.681, 1.645, 23.256], [9.976, 3.4, 23.624], [9.93, 1.651, 21.67], [8.718, 7.134, 19.319], [7.536, 6.894, 23.68], [0.845, 6.894, 22.152], [8.68, 8.644, 23.255], [2.285, 6.893, 23.678], [9.929, 8.653, 21.668], [9.928, 5.153, 21.669], [4.634, 8.661, 19.5], [0.95, 8.631, 18.074], [8.724, -0.383, 19.24], [1.828, 3.36, 18.275], [1.957, 5.143, 21.866], [1.834, 6.787, 18.27], [6.094, 6.894, 22.154], [5.735, 1.679, 17.976], [6.094, -0.106, 22.154], [1.288, 9.274, 14.943], [7.208, 5.143, 21.868], [9.976, 6.899, 23.625], [3.069, 5.112, 17.969], [3.43, 1.643, 23.256], [4.68, 1.65, 21.672], [4.725, 3.398, 23.627], [4.726, -0.104, 23.626], [4.678, 5.153, 21.67], [7.439, 1.652, 14.687], [4.658, 3.62, 14.888], [0.89, 3.401, 13.083], [2.159, -0.034, 17.363], [7.831, 3.574, 14.795], [9.263, 3.914, 15.788], [3.459, 0.377, 15.695], [4.058, 8.559, 17.325], [10.482, 5.196, 16.006], [6.433, 8.643, 18.582], [8.462, 1.333, 13.196], [10.278, 7.842, 12.659], [5.268, 1.569, 15.677], [8.262, 5.089, 18.009], [6.266, 7.266, 16.429], [2.188, 0.316, 13.589], [9.817, 6.811, 15.599], [1.197, 9.863, 11.928], [5.055, 3.94, 12.283], [4.272, 1.593, 13.465], [3.039, 5.108, 15.426], [3.424, -0.188, 19.289], [1.05, 1.911, 14.264], [0.756, 5.153, 14.268]]}, "run_times": ["melt and quench of 2 cells with the learned potential PET-MAD, 64 runs (168 atoms): 2,435 to 5,540 s each on 4 vCPUs (AMD EPYC, Intel Xeon).", "r²SCAN relaxation, 128 runs (168 atoms): 388 to 6,854 s each on 16 vCPUs (AMD EPYC, Intel Xeon).", "HSE06 single point, 3 runs (168 atoms): 588 to 840 s each on 16 vCPUs (AMD EPYC)."]}